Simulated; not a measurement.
{"property": "hyperfine couplings of a paramagnetic defect, as ESR and ENDOR would see them", "host": "β-Ga₂O₃", "formula": "Ga2O3", "defect": "C on a site of O next to Cl on a site of O", "symbol": "C_O–Cl_O", "charge": 0, "spin_S": "1/2", "lies_on": "site 1 of O's 3 kinds (3 Ga at a mean 1.91 Å in the crystal) and site 2 of O's 3 kinds (4 Ga at a mean 2.01 Å in the crystal)", "method": "Every coupling is calculated by DFT, and not measured, in the plane-wave PAW program VASP 6.6.1 (a patched build), with the tensors as in Szász, Hornos, Marsman and Gali (Phys. Rev. B 88, 075202). Each is under its method's name: the screened hybrid HSE06; DD-PBE0, an unscreened hybrid with a share of 1/ε∞ = 0.265 of exact exchange (with ε∞ from r²SCAN in our DFT code); the meta-GGA r²SCAN; or the GGA PBEsol. With less exact exchange a trapped carrier tends to spread further. The cell has 170 sites, on r²SCAN's lattice from our DFT code, with the Γ point alone, a cutoff of 405 eV and the PAW files C, Cl_GW, Ga_d_GW and O. The starting structure and the spin came from an earlier search over sites, shapes and spins, in r²SCAN and HSE06 in our DFT code. HSE06 relaxed it at that spin, aiming at forces under 0.05 eV/Å. Each method was then made self-consistent at that one structure and spin, from HSE06's orbitals. The contact term includes VASP's perturbative term for the core's polarisation at C and O, which VASP finds with a GGA's potential in every method. It leaves out the frozen core's polarisation at Cl and Ga. The calculation is scalar-relativistic, with no spin–orbit coupling, and so has no g shift and no orbital term. It has no vibrations either. Nuclear spins, moments and abundances are from EasySpin's table, after Stone (IAEA INDC(NDS)-0658 and 0650).", "lab_check": "For nuclei other than transition-metal guests' own, the method passed its check against 73 measured couplings of 45 centres: HSE06's median error in a coupling's size was 7%, with 65 within 30%. DD-PBE0's was 7%, r²SCAN's 10% and PBEsol's 19%. HSE06's median error in 16 measured quadrupole couplings' sizes was 8%, and 58 of 71 centres had the point group of their source's model. Signs weren't checked, and many of the measured values were read from abstracts or from others' tables. Another 8 measured centres have no finished calculation.", "known_error": "In tests in HSE06 on a few centres, the largest coupling of the atom with the most spin changed by up to 7% in a cell twice as large (5 centres, in SiC, AlN, Si₃N₄ and HfO₂), by up to 3% with a higher cutoff and finer grids (9 centres), and by under 1% when relaxed further (10). In the first two of those tests, weaker couplings changed by up to 11% and 6%. All of those were at the Γ point. For five more centres in smaller cells of InGaZnO₄, In₂O₃ and ZnO, three of them at a mean-value point, the higher cutoff and finer grids changed none by over 4%. In narrower gaps the spin reaches further, and the errors are larger: for Se⁺ in Si, in PBEsol, 512 sites on a mesh changed the nearest Si's coupling by about 20%, and a weaker one by over a factor of two. Each PAW file was tested on a few small radicals or free ions, against all-electron X2C in PySCF in the same functional, with the coupling's operator by our own code. Each isotope below has VASP's error in a for the worst test with s-like spin, and for the worst with pure p or d spin, whose a comes from polarisation alone, where there was such a test. Those errors are percentages of the all-electron HSE06 value, and a positive one lies on the side away from zero. With p or d spin, much of r²SCAN's and PBEsol's difference from HSE06 in a is this error in the core's treatment, so b and the atoms' spins compare the functionals more fairly. The field gradients weren't tested in that way. Quadrupole couplings of B, Zn, Ga, Ge and In may be somewhat off. Searching 61 defects again, with three times the random moves, found a lower state at 7 of their 183 stable charges (4%).", "definitions": "Couplings are for H = S·A·I, with the state's whole spin S, and include the sign of the isotope's magnetic moment. The isotropic part a is the contact term. The axial part b is half of the dipolar principal value of largest size, so an axial tensor has a + 2b along its axis and a − b across it. At g = 2, 28.0 MHz splits a line by 1 mT. Vzz is the electric field gradient's principal value of largest size, and η is |Vxx − Vyy|/|Vzz|. In the methods other than HSE06, b and Vzz are from the principal values whose axes lie nearest to HSE06's. An atom's spin is the net spin, in electrons, of all the space that is nearer to it than to any other atom, so a vacancy's is shared among its neighbours. The parts by angular momentum are those within its PAW sphere, which misses much of a diffuse orbital and can take in some of a neighbour's. Places are in Å from the defect's middle. They and the axes are in the Cartesian frame of the primitive cell below. A small v is a vacancy.", "notes": ["In the search this charge was never the lowest, at any Fermi level in the gap, so it would be seen only out of equilibrium, as after light or irradiation."], "structure_in_HSE06": {"in_words": "One C lies on a 4-fold site of O, with 4 Ga at 1.91 to 2.19 Å. One Cl lies 0.47 Å from a 3-fold site of O, with 3 Ga at 2.21 to 2.49 Å and 2 O at 2.81 Å. Those two atoms are 2.92 Å apart.", "atoms_as_element_x_y_z_spin": ["C 0.49 0.00 -1.37 0.67", "Cl -0.49 0.00 1.37 0.01", "Ga 1.75 0.00 -2.81 0.01", "Ga 0.34 -1.64 -0.29 0.00", "Ga 0.33 1.65 -0.30 0.00", "Ga -1.56 0.00 -2.15 0.09", "Ga 0.52 0.00 3.34 0.00"]}, "spin_on_all_atoms_by_element": {"HSE06": {"C": 0.67, "Cl": 0.01, "Ga": 0.11, "O": 0.21}, "DD-PBE0": {"C": 0.67, "Cl": 0.01, "Ga": 0.11, "O": 0.21}, "r²SCAN": {"C": 0.66, "Cl": 0.01, "Ga": 0.1, "O": 0.23}, "PBEsol": {"C": 0.6, "Cl": 0.01, "Ga": 0.11, "O": 0.27}}, "isotopes": {"¹³C": {"I": "1/2", "γ/2π_MHz/T": 10.708, "natural_abundance_percent": 1.07, "tests_on_radicals": {"with s-like spin": {"all_electron_a_in_HSE06_MHz": 288, "VASP's_error_percent": {"HSE06": 1, "r²SCAN": 9, "PBEsol": 5}}, "with pure p spin": {"all_electron_a_in_HSE06_MHz": 83.2, "VASP's_error_percent": {"HSE06": 5, "r²SCAN": 40, "PBEsol": 19}}, "VASP's_error_in_b_in_HSE06_percent": 3}}, "³⁵Cl": {"I": "3/2", "γ/2π_MHz/T": 4.177, "Q_barn": -0.0817, "natural_abundance_percent": 75.78, "tests_on_radicals": {"with s-like spin": {"all_electron_a_in_HSE06_MHz": 75.1, "VASP's_error_percent": {"HSE06": 2, "r²SCAN": -10, "PBEsol": 9}}, "with pure p spin": {"all_electron_a_in_HSE06_MHz": -17.0, "VASP's_error_percent": {"HSE06": -28, "r²SCAN": 82, "PBEsol": -97}}, "VASP's_error_in_b_in_HSE06_percent": 0}}, "⁶⁹Ga": {"I": "3/2", "γ/2π_MHz/T": 10.248, "Q_barn": 0.171, "natural_abundance_percent": 60.108, "tests_on_radicals": {"with s-like spin": {"all_electron_a_in_HSE06_MHz": 1783, "VASP's_error_percent": {"HSE06": -1, "r²SCAN": -3, "PBEsol": 0}}, "with pure p spin": {"all_electron_a_in_HSE06_MHz": -310, "VASP's_error_percent": {"HSE06": 22, "r²SCAN": 31, "PBEsol": 5}}, "VASP's_error_in_b_in_HSE06_percent": -2}}, "¹⁷O": {"I": "5/2", "γ/2π_MHz/T": -5.774, "Q_barn": -0.0256, "natural_abundance_percent": 0.038, "tests_on_radicals": {"with s-like spin": {"all_electron_a_in_HSE06_MHz": -275, "VASP's_error_percent": {"HSE06": 3, "r²SCAN": 15, "PBEsol": 6}}, "with pure p spin": {"all_electron_a_in_HSE06_MHz": -58.8, "VASP's_error_percent": {"HSE06": 5, "r²SCAN": 69, "PBEsol": 19}}, "VASP's_error_in_b_in_HSE06_percent": 2}}}, "about_the_shells": "No symmetry was imposed on the runs. The approximate point group has those of the crystal's operations that keep the nearby atoms within 0.07 Å (0.2 Å in a flexible network, if its bonds match), and the main spins and their couplings within 15%, in HSE06 or on a mesh if one was run. Spins and tensors are averaged over it, since the supercell and its k-point often have less symmetry than the defect. Where they split like nuclei by more than that, the group found is too low. A shell is the nuclei of one element that lie about as far from the defect's middle and whose principal values match within about 5% of the largest, by symmetry or by chance. Its values are their mean, and its place, neighbours and axis are those of one of them. Only the defect's own atoms, those with the most spin and the most strongly coupled are given, and none that lies nearly as close to the defect's image in the next cell. The values are for one frozen structure, whose spin can be gathered on fewer atoms than ESR finds. A real centre that hops or tunnels between like distortions shows their average, and one on another of the host's sites may differ.", "approximate_point_group": "Cs", "shells": [{"nucleus": "¹³C", "count": 1, "role": "the defect's own and the one with the most spin in HSE06", "place_Å": "0.49 0.00 -1.37", "neighbours": "4 Ga at 1.91 to 2.19 Å", "spin_on_each_atom": {"HSE06": 0.668, "DD-PBE0": 0.671, "r²SCAN": 0.659, "PBEsol": 0.603}, "spin_in_its_sphere_in_HSE06": {"s": 0.018, "p": 0.334}, "isotropic_a_MHz": {"HSE06": 44.1, "DD-PBE0": 43.5, "r²SCAN": 105, "PBEsol": 47.7}, "core's_part_of_a_in_HSE06_MHz": -67.6, "axial_b_MHz": {"HSE06": 58.7, "DD-PBE0": 58.9, "r²SCAN": 59.5, "PBEsol": 53.0}, "principal_values_in_HSE06_MHz": [162, -14.9, -14.4], "axis_of_b_in_HSE06": "0.84 0.00 0.54"}, {"nucleus": "³⁵Cl", "count": 1, "role": "the defect's own", "place_Å": "-0.49 0.00 1.37", "from_the_nearest_atom_with_the_most_spin_Å": 2.92, "neighbours": "3 Ga at 2.21 to 2.49 Å", "spin_on_each_atom": {"HSE06": 0.009, "DD-PBE0": 0.009, "r²SCAN": 0.009, "PBEsol": 0.013}, "spin_in_its_sphere_in_HSE06": {"p": 0.008}, "isotropic_a_MHz": {"HSE06": 1.56, "DD-PBE0": 1.54, "r²SCAN": 1.2, "PBEsol": 1.28}, "axial_b_MHz": {"HSE06": 2.42, "DD-PBE0": 2.38, "r²SCAN": 2.49, "PBEsol": 3.15}, "principal_values_in_HSE06_MHz": [6.4, -1.07, -0.64], "axis_of_b_in_HSE06": "0.72 0.00 -0.69", "quadrupole_coupling_eQVzz/h_MHz": {"HSE06": -17.1, "DD-PBE0": -17.1, "r²SCAN": -16.6, "PBEsol": -17.2}, "η_in_HSE06": 0.45}, {"nucleus": "⁶⁹Ga", "count": 1, "place_Å": "-1.56 0.00 -2.15", "from_the_nearest_atom_with_the_most_spin_Å": 2.19, "neighbours": "5 O at 1.91 to 2.09 Å and 1 C at 2.19 Å", "spin_on_each_atom": {"HSE06": 0.087, "DD-PBE0": 0.087, "r²SCAN": 0.082, "PBEsol": 0.081}, "spin_in_its_sphere_in_HSE06": {"s": 0.021, "p": 0.041, "d": 0.025}, "isotropic_a_MHz": {"HSE06": 364, "DD-PBE0": 365, "r²SCAN": 333, "PBEsol": 383}, "axial_b_MHz": {"HSE06": 34.9, "DD-PBE0": 35.2, "r²SCAN": 34.0, "PBEsol": 31.4}, "principal_values_in_HSE06_MHz": [433, 330, 327], "axis_of_b_in_HSE06": "0.94 0.00 0.35", "quadrupole_coupling_eQVzz/h_MHz": {"HSE06": 10.8, "DD-PBE0": 10.8, "r²SCAN": 10.5, "PBEsol": 11.0}, "η_in_HSE06": 0.0}, {"nucleus": "⁶⁹Ga", "count": 1, "place_Å": "1.75 0.00 -2.81", "from_the_nearest_atom_with_the_most_spin_Å": 1.91, "neighbours": "3 O at 1.84 to 1.88 Å and 1 C at 1.91 Å", "spin_on_each_atom": {"HSE06": 0.007, "DD-PBE0": 0.007, "r²SCAN": 0.004, "PBEsol": 0.007}, "spin_in_its_sphere_in_HSE06": {"s": -0.007, "p": -0.003, "d": 0.011}, "isotropic_a_MHz": {"HSE06": -128, "DD-PBE0": -129, "r²SCAN": -133, "PBEsol": -118}, "axial_b_MHz": {"HSE06": 6.54, "DD-PBE0": 6.58, "r²SCAN": 6.54, "PBEsol": 5.99}, "principal_values_in_HSE06_MHz": [-136, -134, -115], "axis_of_b_in_HSE06": "0.19 0.00 0.98", "quadrupole_coupling_eQVzz/h_MHz": {"HSE06": -48.5, "DD-PBE0": -48.7, "r²SCAN": -47.6, "PBEsol": -46.2}, "η_in_HSE06": 0.08}, {"nucleus": "⁶⁹Ga", "count": 2, "place_Å": "0.34 -1.64 -0.29", "from_the_nearest_atom_with_the_most_spin_Å": 1.97, "neighbours": "4 O at 1.95 to 2.14 Å, 1 C at 1.97 Å and 1 Cl at 2.48 Å", "spin_on_each_atom": {"HSE06": 0.004, "DD-PBE0": 0.004, "r²SCAN": 0.002, "PBEsol": 0.004}, "spin_in_its_sphere_in_HSE06": {"s": -0.004, "p": -0.001, "d": 0.005}, "isotropic_a_MHz": {"HSE06": -91.2, "DD-PBE0": -92.0, "r²SCAN": -94.5, "PBEsol": -89.1}, "axial_b_MHz": {"HSE06": 4.79, "DD-PBE0": 4.84, "r²SCAN": 4.44, "PBEsol": 4.31}, "principal_values_in_HSE06_MHz": [-96.6, -95.3, -81.6], "axis_of_b_in_HSE06": "0.57 0.81 -0.16", "quadrupole_coupling_eQVzz/h_MHz": {"HSE06": -52.7, "DD-PBE0": -53.1, "r²SCAN": -51.2, "PBEsol": -49.0}, "η_in_HSE06": 0.32}, {"nucleus": "¹⁷O", "count": 2, "place_Å": "-1.18 -1.52 -3.32", "from_the_nearest_atom_with_the_most_spin_Å": 2.98, "neighbours": "3 Ga at 1.83 to 1.96 Å", "spin_on_each_atom": {"HSE06": 0.037, "DD-PBE0": 0.037, "r²SCAN": 0.039, "PBEsol": 0.044}, "spin_in_its_sphere_in_HSE06": {"s": 0.003, "p": 0.03}, "isotropic_a_MHz": {"HSE06": -24.3, "DD-PBE0": -24.4, "r²SCAN": -25.5, "PBEsol": -23.2}, "core's_part_of_a_in_HSE06_MHz": 4.76, "axial_b_MHz": {"HSE06": -6.34, "DD-PBE0": -6.32, "r²SCAN": -6.71, "PBEsol": -7.08}, "principal_values_in_HSE06_MHz": [-37.0, -18.1, -17.8], "axis_of_b_in_HSE06": "0.43 0.72 0.54", "quadrupole_coupling_eQVzz/h_MHz": {"HSE06": 5.47, "DD-PBE0": 5.46, "r²SCAN": 5.32, "PBEsol": 5.35}, "η_in_HSE06": 0.38}, {"nucleus": "¹⁷O", "count": 2, "place_Å": "2.19 1.54 0.31", "from_the_nearest_atom_with_the_most_spin_Å": 2.85, "neighbours": "3 Ga at 1.83 to 1.96 Å", "spin_on_each_atom": {"HSE06": 0.026, "DD-PBE0": 0.026, "r²SCAN": 0.028, "PBEsol": 0.031}, "spin_in_its_sphere_in_HSE06": {"s": 0.002, "p": 0.019}, "isotropic_a_MHz": {"HSE06": -18.8, "DD-PBE0": -18.9, "r²SCAN": -19.0, "PBEsol": -15.5}, "core's_part_of_a_in_HSE06_MHz": 3.06, "axial_b_MHz": {"HSE06": -4.25, "DD-PBE0": -4.22, "r²SCAN": -4.66, "PBEsol": -4.88}, "principal_values_in_HSE06_MHz": [-27.3, -14.5, -14.5], "axis_of_b_in_HSE06": "0.55 0.50 0.67", "quadrupole_coupling_eQVzz/h_MHz": {"HSE06": 6.51, "DD-PBE0": 6.5, "r²SCAN": 6.36, "PBEsol": 6.41}, "η_in_HSE06": 0.1}, {"nucleus": "¹⁷O", "count": 2, "place_Å": "-1.74 -1.58 -0.79", "from_the_nearest_atom_with_the_most_spin_Å": 2.79, "neighbours": "4 Ga at 1.86 to 2.14 Å", "spin_on_each_atom": {"HSE06": 0.031, "DD-PBE0": 0.03, "r²SCAN": 0.032, "PBEsol": 0.036}, "spin_in_its_sphere_in_HSE06": {"s": 0.002, "p": 0.025}, "isotropic_a_MHz": {"HSE06": -14.9, "DD-PBE0": -15.0, "r²SCAN": -15.6, "PBEsol": -13.5}, "core's_part_of_a_in_HSE06_MHz": 4.17, "axial_b_MHz": {"HSE06": -5.69, "DD-PBE0": -5.66, "r²SCAN": -5.93, "PBEsol": -6.16}, "principal_values_in_HSE06_MHz": [-26.3, -9.54, -8.92], "axis_of_b_in_HSE06": "0.38 0.83 -0.42", "quadrupole_coupling_eQVzz/h_MHz": {"HSE06": -2.94, "DD-PBE0": -2.93, "r²SCAN": -2.85, "PBEsol": -2.88}, "η_in_HSE06": 0.89}], "agreement_between_methods": {"about": "Each is against HSE06. The overlap is 1 − Σ|s − s′|/Σ(|s| + |s′|) over all atoms, and is 1 where their spins are the same. The counts and the mean are over the shells above that have a principal value of 5 MHz or more in HSE06, and the mean is of the changes' sizes, in the principal value whose axis lies nearest to that of HSE06's largest. DD-PBE0 has nearly HSE06's share of exact exchange in this host, so their agreement is little test.", "DD-PBE0": {"overlap_of_the_atoms'_spins": 1.0, "shells_with_the_same_sign_of_a": "8 of 8", "same_strongest_shell": true, "mean_change_in_the_largest_principal_value_percent": 1}, "r²SCAN": {"overlap_of_the_atoms'_spins": 0.98, "shells_with_the_same_sign_of_a": "8 of 8", "same_strongest_shell": true, "mean_change_in_the_largest_principal_value_percent": 9}, "PBEsol": {"overlap_of_the_atoms'_spins": 0.93, "shells_with_the_same_sign_of_a": "8 of 8", "same_strongest_shell": true, "mean_change_in_the_largest_principal_value_percent": 6}}, "host_crystal": {"space_group": "C2/m", "primitive_cell_Å": ["0.0000 3.0398 0.0000", "-1.3888 0.0000 5.6410", "6.1283 -1.5199 0.0022"], "supercell_matrix": [[-2, -2, -1], [-4, 1, 0], [1, -1, -2]], "nearest_image_Å": 12.6}, "run_times": ["a rough start in PBEsol or PBEsol+U, an HSE06 relaxation, and the couplings in HSE06 and then in the three other methods, in VASP (170 atoms): 6,290 s on 32 vCPUs (Intel Xeon)."]}